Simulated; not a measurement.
{"formula": "Sr2PdZn7", "space_group": "P-4m2", "property": "optical response and colour of a metal", "method": {"name": "r²SCAN", "program": "dft", "known_error": "In our tests on 21 metals, its reflectance near 633 nm missed the measured one by 4 percentage points in the median, but by 19 to 28 in copper, TiN and AuAl₂, and in an earlier test by 38 in VN."}, "notes": ["The spectrum is that of independent particles, without local fields or spin–orbit coupling. The free electrons' damping isn't calculated, but taken as 0.1 eV. The transitions between bands are smeared by 0.1 eV, and their lifetimes, which would smooth peaks and dips, are left out.", "A reflectance is a flat surface's at normal incidence, and the colour is that of its mirror reflection in daylight. They and ε are means over polarisations. The film is free-standing and has that mean ε, and the sunlight is AM1.5G. The sphere is far smaller than the wavelength, and a value for a range is a mean over photon energy.", "The lowest plasmon is taken as the first energy at which ε₁ rises through zero with an ε₂ under 2, or under 5 if that zero is sharp. The strongest peak of energy loss can lie far higher. Over 8 eV ε₁ often grazes zero, so the plasmon can be many eV wide, and another zero could have counted. Its energy hasn't been tested against measurement."], "values": {"unscreened_plasma_energy_of_free_electrons_eV": 5.36, "least_unscreened_plasma_energy_over_polarisations_eV": 4.34, "polarisation_of_plasmon_and_onset": "across c", "lowest_plasmon_eV": 10.68, "interband_onset_eV": null, "reflectance_percent": {"450 nm": 62, "550 nm": 75, "633 nm": 76, "650 nm": 77}, "permittivity_at_633_nm": {"ε1": -16, "ε2": 12}, "interband_ε2": {"0.5 eV": 91, "0.75 eV": 54, "1 eV": 39, "1.25 eV": 29, "1.5 eV": 19, "2 eV": 11, "3 eV": 6.0, "5 eV": 4.2}, "plasmonic_quality_−ε1/ε2_at_633_nm": 1.3, "colour_CIELAB": {"L*": 89, "a*": -1, "b*": 10, "C*": 10}, "sunlight_absorbed_by_an_opaque_piece_percent": 25, "daylight_through_a_10_nm_film_percent": 35, "width_of_hyperbolic_range_eV": 0.0, "absorption_of_a_small_sphere_in_water_um2_per_um3": {"400 to 700 nm": 25, "700 to 1350 nm": 3.2}, "mean_interband_ε2_from_800_to_2500_nm": 42}, "structure": {"cell": {"a": 4.351, "c": 10.531}, "sites": [["Sr", "2g", 0, 0.5, 0.2467], ["Pd", "1a", 0, 0, 0], ["Zn", "1b", 0.5, 0.5, 0], ["Zn", "1c", 0.5, 0.5, 0.5], ["Zn", "1d", 0, 0, 0.5], ["Zn", "2g", 0, 0.5, 0.6273], ["Zn", "2g", 0, 0.5, 0.8737]], "relaxed_in": "r²SCAN", "starting_structure": "a calculated one from the Alexandria database"}, "ground_state": {"method": "r²SCAN", "program": "dft", "energy_above_hull_meV_per_atom": 40, "magnetic_order": "none"}, "notes_on_the_results": {"notes": ["The free electrons' plasma energy is 5.36 eV (5.8 across c and 4.3 along c). The plasmon is given for light polarised across c, where the crystal conducts best. With the transitions between bands, the lowest plasmon lies at 10.68 eV, where that polarisation's ε₁ rises through zero and ε₂, with the free electrons' part, is 0.74.", "For light polarised across c, the ε₂ of the transitions between bands is already over 1 at 0.3 eV, the lowest energy that is looked at, so no onset is given. A clear window, in which it stays under 1 just above the plasmon, is looked for only where the plasmon lies under 5 eV.", "At 633 nm, depending on the polarisation, it reflects 77% across c and 75% along c, a contrast of 3 points by the unrounded values.", "The absorption of a small sphere of it in water has no strong, clear peak between 0.5 and 5 eV, but rises to 113 μm² per μm³ by 5 eV. The sphere's plasmon needs ε₁ near −3.5 and a small ε₂."]}, "run_times": {"this_property": ["r²SCAN single point with independent-particle optics (10 atoms, 294 k-points, 147-point k-mesh for the optics, 138 bands, k·p interpolation between the k-points): 94 s on 4 vCPUs (AMD EPYC)."]}}